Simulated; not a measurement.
{"series": "The ions of Hf(OMe2)X4, in the gas", "what_changes": "the ligand X", "about": "These values are gathered from the members' own records, and the series may have further members that aren't given here. A pair of members is compared in the methods that have both. The methods disagree on it if two put it in opposite orders, each by more than any stated margin, and it's otherwise too close to tell if one is within that margin. Signs are counted likewise. A percentage is null where the mean size is within the margin. Agreement between methods doesn't show that they're right.", "quantities": [{"quantity": "the vertical ionisation energy, in eV", "methods_and_checks": ["Single points in PySCF, in a triple-zeta basis with diffuse functions (quadruple zeta for CCSD(T)), on ωB97X-D3(BJ) structures, with a shared spin–orbit shift and, unless the value is vertical, zero-point energy. A member may never have been made. The check that follows covers only the members that are marked as within it. On 24 measured vertical ionisation energies of transition metals' compounds (d⁰ and d¹⁰ halides and oxides, metallocenes and two carbonyls), ωB97M-V is off by a mean of 0.22 eV (2.3%), which passes the limit of 5% that was set beforehand, as do its trends."], "members": [{"member": "HfF4(OMe2) (X = F)", "ωB97M-V": 11.75, "PBE0-D3(BJ)": 11.53, "r²SCAN-D4": 11.19, "B2GP-PLYP-D3(BJ)": 11.88}, {"member": "HfCl4(OMe2) (X = Cl)", "ωB97M-V": 10.96, "PBE0-D3(BJ)": 10.52, "r²SCAN-D4": 10.15, "B2GP-PLYP-D3(BJ)": 10.92}, {"member": "Hf(OMe)4(OMe2) (X = OMe, methoxo)", "ωB97M-V": 9.29, "PBE0-D3(BJ)": 8.65, "r²SCAN-D4": 8.18, "B2GP-PLYP-D3(BJ)": 9.12}], "agreement": {"margin": 0.05, "all methods": {"on_each_member's_sign": {"agree": 3, "disagree": 0}, "on_each_pair's_order": {"agree": 3, "disagree": 0}}, "PBE0-D3(BJ) against ωB97M-V": {"on_each_member's_sign": {"agree": 3, "disagree": 0}, "on_each_pair's_order": {"agree": 3, "disagree": 0}, "mean_difference": -0.433, "mean_absolute_difference_as_percent_of_the_mean_size": 4.1, "mean_absolute_difference_in_changes_between_members_as_percent_of_their_mean_size": 17.1}, "r²SCAN-D4 against ωB97M-V": {"on_each_member's_sign": {"agree": 3, "disagree": 0}, "on_each_pair's_order": {"agree": 3, "disagree": 0}, "mean_difference": -0.827, "mean_absolute_difference_as_percent_of_the_mean_size": 7.8, "mean_absolute_difference_in_changes_between_members_as_percent_of_their_mean_size": 22.4}, "B2GP-PLYP-D3(BJ) against ωB97M-V": {"on_each_member's_sign": {"agree": 3, "disagree": 0}, "on_each_pair's_order": {"agree": 3, "disagree": 0}, "mean_difference": -0.0267, "mean_absolute_difference_as_percent_of_the_mean_size": 1.1, "mean_absolute_difference_in_changes_between_members_as_percent_of_their_mean_size": 12.2}}}, {"quantity": "the adiabatic ionisation energy, in eV", "methods_and_checks": ["Single points in PySCF, in a triple-zeta basis with diffuse functions (quadruple zeta for CCSD(T)), on ωB97X-D3(BJ) structures, with a shared spin–orbit shift and, unless the value is vertical, zero-point energy. A member may never have been made. Each ion has the lowest form that any start reached. Other isomers weren't searched for, and may lie lower. The check that follows covers only the members that are marked as within it. On 23 measured adiabatic ionisation energies of transition metals' compounds (small oxides, carbonyls, Cp compounds and three monofluorides), ωB97M-V is off by a mean of 0.22 eV (2.9%), which passes the limit of 5% that was set beforehand, as do its trends."], "members": [{"member": "HfF4(OMe2) (X = F)", "note": "HfF4(OMe2)⁺ has 1 stretched or broken Hf–O bond (4.33 Å). Without the long bond, its pieces are HfF4 (Hirshfeld charge +0.10) and C2H6O (Hirshfeld charge +0.90). So this value isn't comparable with an intact ion's.", "ωB97M-V": 10.4, "PBE0-D3(BJ)": 10.12, "r²SCAN-D4": 10.08, "B2GP-PLYP-D3(BJ)": 10.53}, {"member": "HfCl4(OMe2) (X = Cl)", "ωB97M-V": 9.82, "PBE0-D3(BJ)": 9.63, "r²SCAN-D4": 9.59, "B2GP-PLYP-D3(BJ)": 9.78}, {"member": "Hf(OMe)4(OMe2) (X = OMe, methoxo)", "note": "Hf(OMe)4(OMe2)⁺ has 1 stretched or broken C–H bond (2.38 Å) and 1 new O–H contact at a bonding distance (0.97 Å). So this value isn't comparable with an intact ion's.", "ωB97M-V": 8.03, "PBE0-D3(BJ)": 7.9, "r²SCAN-D4": 7.88, "B2GP-PLYP-D3(BJ)": 7.97}], "agreement": {"margin": 0.05, "all methods": {"on_each_member's_sign": {"agree": 3, "disagree": 0}, "on_each_pair's_order": {"agree": 3, "disagree": 0}}, "PBE0-D3(BJ) against ωB97M-V": {"on_each_member's_sign": {"agree": 3, "disagree": 0}, "on_each_pair's_order": {"agree": 3, "disagree": 0}, "mean_difference": -0.2, "mean_absolute_difference_as_percent_of_the_mean_size": 2.1, "mean_absolute_difference_in_changes_between_members_as_percent_of_their_mean_size": 6.3}, "r²SCAN-D4 against ωB97M-V": {"on_each_member's_sign": {"agree": 3, "disagree": 0}, "on_each_pair's_order": {"agree": 3, "disagree": 0}, "mean_difference": -0.233, "mean_absolute_difference_as_percent_of_the_mean_size": 2.5, "mean_absolute_difference_in_changes_between_members_as_percent_of_their_mean_size": 7.2}, "B2GP-PLYP-D3(BJ) against ωB97M-V": {"on_each_member's_sign": {"agree": 3, "disagree": 0}, "on_each_pair's_order": {"agree": 3, "disagree": 0}, "mean_difference": 0.01, "mean_absolute_difference_as_percent_of_the_mean_size": 0.8, "mean_absolute_difference_in_changes_between_members_as_percent_of_their_mean_size": 8.0}}}, {"quantity": "the adiabatic electron affinity, in eV", "methods_and_checks": ["Single points in PySCF, in a triple-zeta basis with diffuse functions (quadruple zeta for CCSD(T)), on ωB97X-D3(BJ) structures, with a shared spin–orbit shift and, unless the value is vertical, zero-point energy. A member may never have been made. Each ion has the lowest form that any start reached. Other isomers weren't searched for, and may lie lower. The check that follows covers only the members that are marked as within it. On 36 measured adiabatic electron affinities of transition metals' compounds (mostly oxides and carbonyls, with only two halides), ωB97M-V is off by a mean of 0.20 eV (9.8%), which passes the limit of 12% that was set beforehand, as do its trends."], "members": [{"member": "HfF4(OMe2) (X = F)", "note": "In ωB97M-V the anion lies above the neutral and a free electron, so it's at best metastable. The methods disagree on the form of HfF4(OMe2)⁻: another is lower in PBE0-D3(BJ), by up to 0.12 eV.", "ωB97M-V": -0.34, "PBE0-D3(BJ)": -0.3, "r²SCAN-D4": -0.29, "B2GP-PLYP-D3(BJ)": -0.36}, {"member": "HfCl4(OMe2) (X = Cl)", "ωB97M-V": 0.75, "PBE0-D3(BJ)": 0.69, "r²SCAN-D4": 0.68, "B2GP-PLYP-D3(BJ)": 0.6}, {"member": "Hf(OMe)4(OMe2) (X = OMe, methoxo)", "note": "No form of Hf(OMe)4(OMe2)⁻ was found that holds its electron and lies less than 1 eV above Hf(OMe)4(OMe2), in ωB97X-D3(BJ) and without zero-point energy."}], "agreement": {"margin": 0.05, "all methods": {"on_each_member's_sign": {"agree": 2, "disagree": 0}, "on_each_pair's_order": {"agree": 1, "disagree": 0}}, "PBE0-D3(BJ) against ωB97M-V": {"on_each_member's_sign": {"agree": 2, "disagree": 0}, "on_each_pair's_order": {"agree": 1, "disagree": 0}, "mean_difference": -0.01, "mean_absolute_difference_as_percent_of_the_mean_size": 9.2, "mean_absolute_difference_in_changes_between_members_as_percent_of_their_mean_size": 9.2}, "r²SCAN-D4 against ωB97M-V": {"on_each_member's_sign": {"agree": 2, "disagree": 0}, "on_each_pair's_order": {"agree": 1, "disagree": 0}, "mean_difference": -0.01, "mean_absolute_difference_as_percent_of_the_mean_size": 11.0, "mean_absolute_difference_in_changes_between_members_as_percent_of_their_mean_size": 11.0}, "B2GP-PLYP-D3(BJ) against ωB97M-V": {"on_each_member's_sign": {"agree": 2, "disagree": 0}, "on_each_pair's_order": {"agree": 1, "disagree": 0}, "mean_difference": -0.085, "mean_absolute_difference_as_percent_of_the_mean_size": 15.6, "mean_absolute_difference_in_changes_between_members_as_percent_of_their_mean_size": 11.9}}}, {"quantity": "the peak of the total cross section for ionisation by electrons, in Å²", "methods_and_checks": ["The binary-encounter-Bethe (BEB) model, on PySCF's Hartree–Fock orbitals with its threshold moved to DFT's ionisation energy, or on G₀W₀'s levels from ωB97X-D3(BJ). Both have core potentials beyond Ne. On 1 measured peak cross section of a transition metal's compound, BEB on Hartree–Fock's levels is off by 0.30 Å² (2.0%), but that is too few to judge."], "members": [{"member": "HfF4(OMe2) (X = F)", "BEB on Hartree–Fock's levels": 13.2, "BEB on G₀W₀'s levels": 15.6}, {"member": "HfCl4(OMe2) (X = Cl)", "BEB on Hartree–Fock's levels": 22.3, "BEB on G₀W₀'s levels": 25.3}, {"member": "Hf(OMe)4(OMe2) (X = OMe, methoxo)", "BEB on Hartree–Fock's levels": 28.9, "BEB on G₀W₀'s levels": 32.9}], "agreement": {"BEB on G₀W₀'s levels against BEB on Hartree–Fock's levels": {"on_each_member's_sign": {"agree": 3, "disagree": 0}, "on_each_pair's_order": {"agree": 3, "disagree": 0}, "mean_difference": 3.13, "mean_absolute_difference_as_percent_of_the_mean_size": 14.6, "mean_absolute_difference_in_changes_between_members_as_percent_of_their_mean_size": 10.2}}}, {"quantity": "the mean static electronic polarisability, in Å³", "methods_and_checks": ["ωB97M-V without its VV10 term, in PySCF, with all electrons in x2c-TZVPPall and diffuse functions. The polarisability is the electronic part alone, from the dipole in small static fields. The check that follows covers only the members that are marked as within it. On 16 measured polarisabilities (of hydrides, halides, three metallocenes and OsO4), ωB97M-V is off by a mean of 0.31 Å³ (3.6%), which passes the limit of 6% that was set beforehand, as do its trends."], "members": [{"member": "HfF4(OMe2) (X = F)", "ωB97M-V": 9.85}, {"member": "HfCl4(OMe2) (X = Cl)", "ωB97M-V": 18.6}, {"member": "Hf(OMe)4(OMe2) (X = OMe, methoxo)", "ωB97M-V": 21.0}]}]}